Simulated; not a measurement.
{"material": "amorphous Hf₀.₆Al₀.₄O₁.₈ on GaSb", "family": "amorphous insulators on silicon, germanium and other cubic channels", "design": {"channel": "GaSb", "host": "Hf", "guest": "Al", "share": 0.4, "nitrogen": 0}, "what": "one periodic stack of amorphous Hf₀.₆Al₀.₄O₁.₈ and GaSb(001), with two interfaces", "formula": "Al24Ga48Hf36O120Sb40", "method": "A stack is periodic, with two abrupt interfaces on GaSb(001), and has no native oxide, interlayer, hydrogen or fixed charge. Both of the channel's faces end in Ga. The insulator has just enough extra anions to take the electrons of the faces' cut bonds. The insulator was melted and quenched between the faces by the learned potential PET-MAD, with every mass set to 25 u, under restraints that keep the channel whole, its back bonds free of anions, the anions apart and the film unpolarised. Then r²SCAN relaxed it for up to about eight steps at one k-point, with the channel's inner planes held, and lined up the two sides by the potentials at their atoms. The insulator's edges are medians over 6 cells of the glass alone, which PET-MAD quenched and r²SCAN relaxed. They are from PBE0 with 1/ε∞ of exact exchange, in one snapshot of PET-MAD's zero-point and 300 K vibrations. The channel's edges are HSE06's at r²SCAN's lattice, with the valence edge raised as spin–orbit coupling raises r²SCAN's. The code is our DFT code, but for the channel's lattice and spin–orbit shift and the glass's ε∞, which are VASP's.", "check_against_measurements": {"summary": "This method failed its check, against internal photoemission from one group on 12 channels and photoemission from seven groups on silicon. Between channels, a change in the insulator's conduction edge over the channel's valence edge was 0.68 eV off (root mean square), where 0.5 was allowed and predicting no change gives 0.70. A change of insulator was 0.69 eV off for electrons, against 0.64, and 0.87 for holes, against 0.92. Without silica, both were about twice as far off as predicting no change. Against internal photoemission, the conduction edges of insulators other than silica lay 0.5 eV too low on silicon, on average, and 0.5 eV too high on germanium. Barriers for holes were 0.7 eV too high on average, and Al₂O₃'s and HfO₂'s on silicon 0.9 to 2.3 eV too high. Nine of the alloy channels weren't compared, SiGe among them. The channel's gap, which the barrier for electrons subtracts, is unchecked, as are the density, the permittivity and the bonds.", "properties": {}}, "caveats": ["The potential feels no long-range field, and it sets where the ions near the interface end up, and so the interface's dipole. Melting eight pairs again in r²SCAN moved their mean barriers by up to 0.7 eV, and the standard errors leave that out.", "A stack has a gap if r²SCAN gives it over 0.3 eV at its one k-point. The others are averaged in, and the mean is unsound if they are the majority.", "By our own rule, a cell is partly crystallised if its cations' strongest Bragg peak is over half a perfect crystal's. Glassy ones have 0.15 to 0.4 of it, and some lie between.", "The hybrid's gaps of these glasses can miss those of real films by about 2 eV either way. Silica's is 9.9 eV against a measured 8.9 (Afanas'ev and Stesmans, 2000)."], "this_stack": {"electron_barrier_ev": 2.227, "hole_barrier_ev": 3.839, "r2scan_gap_at_one_k_point_ev": 1.008}, "mean_of_all_stacks": {"electron_barrier_ev": 2.454, "hole_barrier_ev": 3.611, "percent_with_a_gap": 90.0}, "partly_crystallised": false, "strongest_bragg_peak_of_the_cations": 0.201, "mean_atom_of_the_channel_faces": {"bonds_to_insulator_anions": 2.0, "bonds_to_insulator_cations": 0.125, "bonds_along_the_face": 0.0, "share_with_under_four_bonds": 0.062}, "largest_force_left_ev_angstrom": 0.085, "quench_ps": 14.1, "structure_from_learned_potential": {"lattice_angstrom": [[12.272, 0.0, 0.0], [0.0, 12.272, 0.0], [0.0, 0.0, 32.333]], "sites_fractional": [["Ga", 0.0191, 0.0166, 0.4692], ["Ga", 0.2193, 0.2266, 0.4715], ["Ga", 0.9756, 0.4619, 0.4793], ["Ga", 0.3171, 0.812, 0.4805], ["Ga", 0.5167, 0.0142, 0.4678], ["Ga", 0.7071, 0.2221, 0.4782], ["Ga", 0.5278, 0.5881, 0.4902], ["Ga", 0.7414, 0.7469, 0.4683], ["Sb", 0.122, 0.3778, 0.4276], ["Sb", 0.3754, 0.1323, 0.4265], ["Sb", 0.1402, 0.872, 0.4311], ["Sb", 0.3856, 0.6459, 0.4315], ["Sb", 0.6147, 0.3907, 0.4378], ["Sb", 0.866, 0.1283, 0.4294], ["Sb", 0.6282, 0.8789, 0.4211], ["Sb", 0.8792, 0.616, 0.4308], ["Ga", 0.9977, 0.2497, 0.3807], ["Ga", 0.2515, 0.0013, 0.3802], ["Ga", 0.0021, 0.7471, 0.3829], ["Ga", 0.2528, 0.5025, 0.3818], ["Ga", 0.505, 0.2627, 0.3828], ["Ga", 0.7561, 0.005, 0.3781], ["Ga", 0.5029, 0.7528, 0.3774], ["Ga", 0.748, 0.4958, 0.3833], ["Sb", 0.125, 0.125, 0.3321], ["Sb", 0.375, 0.375, 0.3321], ["Sb", 0.125, 0.625, 0.3321], ["Sb", 0.375, 0.875, 0.3321], ["Sb", 0.625, 0.125, 0.3321], ["Sb", 0.875, 0.375, 0.3321], ["Sb", 0.625, 0.625, 0.3321], ["Sb", 0.875, 0.875, 0.3321], ["Ga", 0.0, 0.0, 0.2847], ["Ga", 0.25, 0.25, 0.2847], ["Ga", 0.0, 0.5, 0.2847], ["Ga", 0.25, 0.75, 0.2847], ["Ga", 0.5, 0.0, 0.2847], ["Ga", 0.75, 0.25, 0.2847], ["Ga", 0.5, 0.5, 0.2847], ["Ga", 0.75, 0.75, 0.2847], ["Sb", 0.125, 0.375, 0.2372], ["Sb", 0.375, 0.125, 0.2372], ["Sb", 0.125, 0.875, 0.2372], ["Sb", 0.375, 0.625, 0.2372], ["Sb", 0.625, 0.375, 0.2372], ["Sb", 0.875, 0.125, 0.2372], ["Sb", 0.625, 0.875, 0.2372], ["Sb", 0.875, 0.625, 0.2372], ["Ga", 0.0, 0.25, 0.1898], ["Ga", 0.25, 0.0, 0.1898], ["Ga", 0.0, 0.75, 0.1898], ["Ga", 0.25, 0.5, 0.1898], ["Ga", 0.5, 0.25, 0.1898], ["Ga", 0.75, 0.0, 0.1898], ["Ga", 0.5, 0.75, 0.1898], ["Ga", 0.75, 0.5, 0.1898], ["Sb", 0.125, 0.125, 0.1423], ["Sb", 0.375, 0.375, 0.1423], ["Sb", 0.125, 0.625, 0.1423], ["Sb", 0.375, 0.875, 0.1423], ["Sb", 0.625, 0.125, 0.1423], ["Sb", 0.875, 0.375, 0.1423], ["Sb", 0.625, 0.625, 0.1423], ["Sb", 0.875, 0.875, 0.1423], ["Ga", 0.0069, 0.9931, 0.0965], ["Ga", 0.2456, 0.2512, 0.0963], ["Ga", 0.0012, 0.4968, 0.0922], ["Ga", 0.2547, 0.7448, 0.094], ["Ga", 0.5052, 0.9977, 0.0953], ["Ga", 0.7471, 0.2541, 0.0922], ["Ga", 0.5072, 0.4959, 0.094], ["Ga", 0.7533, 0.7483, 0.0931], ["Sb", 0.1268, 0.3682, 0.0445], ["Sb", 0.3749, 0.1257, 0.0537], ["Sb", 0.1324, 0.8736, 0.0476], ["Sb", 0.3836, 0.6214, 0.0472], ["Sb", 0.6189, 0.3731, 0.041], ["Sb", 0.8824, 0.1171, 0.0503], ["Sb", 0.6332, 0.8806, 0.0453], ["Sb", 0.8823, 0.6292, 0.0434], ["Ga", 0.0424, 0.1947, 0.0042], ["Ga", 0.2658, 0.9996, 0.0028], ["Ga", 0.985, 0.7869, 0.9986], ["Ga", 0.2681, 0.4847, 0.9998], ["Ga", 0.4397, 0.2763, 0.0005], ["Ga", 0.7822, 0.986, 0.9982], ["Ga", 0.5288, 0.7297, 0.0017], ["Ga", 0.7332, 0.5245, 0.9982], ["O", 0.003, 0.828, 0.6002], ["O", 0.066, 0.3593, 0.8347], ["Hf", 0.9, 0.8426, 0.9105], ["O", 0.7833, 0.8623, 0.7239], ["Al", 0.8659, 0.3007, 0.5409], ["Hf", 0.8541, 0.1418, 0.9102], ["Al", 0.8211, 0.4873, 0.6035], ["O", 0.7898, 0.7906, 0.5848], ["Hf", 0.6634, 0.7079, 0.9214], ["O", 0.0066, 0.9865, 0.5269], ["O", 0.4394, 0.1379, 0.7556], ["Hf", 0.308, 0.6231, 0.5687], ["O", 0.0267, 0.0565, 0.6117], ["Hf", 0.2545, 0.327, 0.5789], ["O", 0.7272, 0.855, 0.9021], ["O", 0.0875, 0.8775, 0.6711], ["Al", 0.3601, 0.4015, 0.8255], ["Hf", 0.2484, 0.8683, 0.7005], ["Hf", 0.3418, 0.1389, 0.873], ["Hf", 0.1469, 0.8567, 0.8827], ["O", 0.0432, 0.5034, 0.5256], ["O", 0.4202, 0.7645, 0.8639], ["O", 0.7393, 0.2296, 0.5362], ["O", 0.2346, 0.5172, 0.8185], ["Al", 0.3102, 0.56, 0.7631], ["Hf", 0.0681, 0.7248, 0.6368], ["Hf", 0.6161, 0.2383, 0.8325], ["O", 0.7842, 0.2619, 0.8125], ["O", 0.2013, 0.2394, 0.7039], ["O", 0.0317, 0.0605, 0.6989], ["O", 0.3288, 0.9248, 0.9598], ["Al", 0.9104, 0.404, 0.6919], ["Al", 0.9115, 0.6361, 0.7113], ["Hf", 0.5855, 0.1469, 0.931], ["O", 0.538, 0.9887, 0.9034], ["O", 0.6072, 0.9621, 0.7462], ["Hf", 0.0086, 0.1961, 0.7329], ["Al", 0.1021, 0.0881, 0.9332], ["O", 0.2083, 0.7137, 0.6706], ["O", 0.8314, 0.6878, 0.9162], ["O", 0.6419, 0.2072, 0.622], ["Hf", 0.2519, 0.9484, 0.7984], ["O", 0.7813, 0.958, 0.8102], ["O", 0.7997, 0.7166, 0.7991], ["O", 0.615, 0.1024, 0.4981], ["O", 0.302, 0.7371, 0.5281], ["O", 0.6136, 0.9243, 0.5507], ["O", 0.1219, 0.2629, 0.602], ["O", 0.5612, 0.7369, 0.7655], ["O", 0.8598, 0.295, 0.7221], ["O", 0.5494, 0.4556, 0.6334], ["Hf", 0.5119, 0.3538, 0.7488], ["Al", 0.1045, 0.0194, 0.6541], ["O", 0.3866, 0.6507, 0.6233], ["O", 0.5597, 0.5077, 0.7309], ["O", 0.8782, 0.8827, 0.9741], ["O", 0.2737, 0.1072, 0.819], ["Hf", 0.3347, 0.1433, 0.7099], ["O", 0.7444, 0.0704, 0.9522], ["O", 0.8376, 0.4996, 0.8591], ["O", 0.0141, 0.5394, 0.9149], ["O", 0.3716, 0.4312, 0.7705], ["Hf", 0.9444, 0.8936, 0.7098], ["Hf", 0.1543, 0.3963, 0.6954], ["O", 0.3724, 0.6133, 0.7163], ["Al", 0.4735, 0.9361, 0.5525], ["Hf", 0.0815, 0.4794, 0.7891], ["O", 0.7845, 0.8384, 0.5105], ["O", 0.2051, 0.6983, 0.8987], ["O", 0.4102, 0.8986, 0.6], ["O", 0.6319, 0.2512, 0.7675], ["O", 0.8503, 0.9739, 0.6644], ["O", 0.7371, 0.5967, 0.6329], ["O", 0.2355, 0.0675, 0.5785], ["O", 0.702, 0.1399, 0.8788], ["O", 0.7879, 0.5676, 0.7262], ["O", 0.9279, 0.6021, 0.5988], ["O", 0.5785, 0.0751, 0.8207], ["O", 0.2264, 0.2473, 0.5284], ["O", 0.7999, 0.4119, 0.6555], ["Hf", 0.5037, 0.7938, 0.6415], ["O", 0.358, 0.3821, 0.9784], ["O", 0.6567, 0.2804, 0.9505], ["Hf", 0.7024, 0.8322, 0.7784], ["Hf", 0.9381, 0.0337, 0.8144], ["Hf", 0.4215, 0.8815, 0.9128], ["O", 0.8784, 0.1207, 0.7639], ["O", 0.2086, 0.7871, 0.8282], ["Hf", 0.791, 0.5576, 0.7985], ["Al", 0.0266, 0.6167, 0.5547], ["O", 0.4912, 0.198, 0.8811], ["O", 0.1168, 0.1219, 0.487], ["Hf", 0.5073, 0.2856, 0.6471], ["O", 0.0652, 0.3483, 0.7478], ["Al", 0.7195, 0.3711, 0.9178], ["O", 0.9102, 0.4451, 0.7892], ["Hf", 0.6958, 0.9824, 0.6937], ["Hf", 0.9193, 0.8568, 0.5475], ["O", 0.4863, 0.0772, 0.5693], ["Hf", 0.3075, 0.6452, 0.8515], ["O", 0.6478, 0.6435, 0.9805], ["Hf", 0.6589, 0.098, 0.5629], ["O", 0.7767, 0.4868, 0.9428], ["Hf", 0.1336, 0.2106, 0.8375], ["O", 0.9606, 0.2048, 0.5594], ["Al", 0.832, 0.6997, 0.621], ["O", 0.9848, 0.166, 0.9485], ["Hf", 0.6643, 0.508, 0.6821], ["O", 0.0307, 0.6255, 0.8031], ["O", 0.9816, 0.7407, 0.7367], ["O", 0.2849, 0.2926, 0.8492], ["O", 0.8679, 0.9966, 0.8785], ["Hf", 0.8977, 0.3456, 0.8417], ["Al", 0.5687, 0.4952, 0.8531], ["O", 0.9865, 0.7287, 0.5254], ["O", 0.3985, 0.8309, 0.6872], ["O", 0.1434, 0.6481, 0.5884], ["Al", 0.5074, 0.026, 0.7772], ["Hf", 0.6797, 0.9738, 0.8602], ["O", 0.7142, 0.492, 0.5662], ["Al", 0.9786, 0.2767, 0.613], ["O", 0.0996, 0.9625, 0.8305], ["O", 0.9898, 0.523, 0.6969], ["O", 0.1581, 0.0998, 0.9832], ["O", 0.5176, 0.7763, 0.9459], ["Al", 0.7672, 0.2144, 0.7535], ["O", 0.6059, 0.914, 0.6518], ["Hf", 0.0991, 0.1212, 0.5518], ["Hf", 0.0519, 0.7816, 0.795], ["Al", 0.8778, 0.5528, 0.9082], ["O", 0.4436, 0.1226, 0.6629], ["O", 0.9974, 0.8012, 0.861], ["O", 0.9683, 0.1741, 0.8563], ["Hf", 0.3657, 0.0613, 0.612], ["Hf", 0.586, 0.5625, 0.5877], ["O", 0.5834, 0.7285, 0.5885], ["O", 0.6375, 0.6891, 0.5077], ["O", 0.6006, 0.8501, 0.8293], ["O", 0.8779, 0.3557, 0.4922], ["Al", 0.3067, 0.6064, 0.6675], ["O", 0.97, 0.9204, 0.7704], ["O", 0.1887, 0.582, 0.9726], ["O", 0.7954, 0.0285, 0.5812], ["O", 0.6333, 0.3375, 0.6903], ["O", 0.909, 0.7267, 0.6664], ["O", 0.249, 0.018, 0.6612], ["O", 0.0166, 0.3312, 0.6659], ["O", 0.4199, 0.3036, 0.7006], ["O", 0.7222, 0.1431, 0.7025], ["O", 0.1838, 0.5188, 0.74], ["O", 0.4208, 0.5105, 0.8561], ["O", 0.4554, 0.1608, 0.9639], ["Al", 0.5103, 0.6472, 0.7275], ["O", 0.3834, 0.2599, 0.6062], ["O", 0.1839, 0.1536, 0.8959], ["O", 0.0721, 0.1433, 0.7861], ["Al", 0.4742, 0.7841, 0.8094], ["O", 0.3744, 0.6704, 0.7939], ["O", 0.9005, 0.3792, 0.5857], ["Al", 0.6766, 0.795, 0.5497], ["O", 0.8663, 0.1986, 0.6377], ["O", 0.2699, 0.4732, 0.5591], ["O", 0.1799, 0.831, 0.7555], ["O", 0.4152, 0.9152, 0.7943], ["Al", 0.8829, 0.0607, 0.6219], ["O", 0.2975, 0.9581, 0.8767], ["O", 0.2492, 0.478, 0.6565], ["O", 0.4704, 0.561, 0.5434], ["O", 0.4204, 0.921, 0.502], ["O", 0.635, 0.3774, 0.874], ["Al", 0.7428, 0.2489, 0.6631], ["O", 0.5737, 0.668, 0.6787], ["O", 0.06, 0.9588, 0.9186], ["O", 0.4911, 0.3338, 0.8146], ["O", 0.6115, 0.6066, 0.883], ["O", 0.8412, 0.3054, 0.9001], ["O", 0.2692, 0.007, 0.7392], ["Al", 0.1086, 0.6299, 0.9338], ["O", 0.6435, 0.5114, 0.8068], ["O", 0.0328, 0.7545, 0.9449]]}, "structure_after_r2scan": {"lattice_angstrom": [[12.272, 0.0, 0.0], [0.0, 12.272, 0.0], [0.0, 0.0, 32.333]], "sites_fractional": [["Ga", 0.0122, 0.0167, 0.4676], ["Ga", 0.2131, 0.2259, 0.4707], ["Ga", 0.9683, 0.4603, 0.4781], ["Ga", 0.3078, 0.8101, 0.4789], ["Ga", 0.5101, 0.011, 0.4666], ["Ga", 0.7015, 0.2217, 0.4768], ["Ga", 0.5225, 0.5854, 0.4887], ["Ga", 0.7349, 0.746, 0.467], ["Sb", 0.1184, 0.3786, 0.4273], ["Sb", 0.3706, 0.1329, 0.4267], ["Sb", 0.135, 0.8735, 0.4305], ["Sb", 0.3824, 0.6469, 0.4305], ["Sb", 0.6108, 0.3908, 0.4377], ["Sb", 0.8606, 0.1294, 0.4289], ["Sb", 0.6247, 0.8791, 0.4201], ["Sb", 0.8744, 0.6162, 0.4307], ["Ga", 0.9963, 0.2492, 0.3803], ["Ga", 0.2499, 0.0003, 0.3798], ["Ga", 1.0, 0.7453, 0.3826], ["Ga", 0.252, 0.5024, 0.3819], ["Ga", 0.5023, 0.2612, 0.3824], ["Ga", 0.7549, 0.0041, 0.3774], ["Ga", 0.5013, 0.7514, 0.3766], ["Ga", 0.7461, 0.4952, 0.3828], ["Sb", 0.125, 0.125, 0.3321], ["Sb", 0.375, 0.375, 0.3321], ["Sb", 0.125, 0.625, 0.3321], ["Sb", 0.375, 0.875, 0.3321], ["Sb", 0.625, 0.125, 0.3321], ["Sb", 0.875, 0.375, 0.3321], ["Sb", 0.625, 0.625, 0.3321], ["Sb", 0.875, 0.875, 0.3321], ["Ga", 0.0, 0.0, 0.2847], ["Ga", 0.25, 0.25, 0.2847], ["Ga", 0.0, 0.5, 0.2847], ["Ga", 0.25, 0.75, 0.2847], ["Ga", 0.5, 0.0, 0.2847], ["Ga", 0.75, 0.25, 0.2847], ["Ga", 0.5, 0.5, 0.2847], ["Ga", 0.75, 0.75, 0.2847], ["Sb", 0.125, 0.375, 0.2372], ["Sb", 0.375, 0.125, 0.2372], ["Sb", 0.125, 0.875, 0.2372], ["Sb", 0.375, 0.625, 0.2372], ["Sb", 0.625, 0.375, 0.2372], ["Sb", 0.875, 0.125, 0.2372], ["Sb", 0.625, 0.875, 0.2372], ["Sb", 0.875, 0.625, 0.2372], ["Ga", 0.0, 0.25, 0.1898], ["Ga", 0.25, 0.0, 0.1898], ["Ga", 0.0, 0.75, 0.1898], ["Ga", 0.25, 0.5, 0.1898], ["Ga", 0.5, 0.25, 0.1898], ["Ga", 0.75, 0.0, 0.1898], ["Ga", 0.5, 0.75, 0.1898], ["Ga", 0.75, 0.5, 0.1898], ["Sb", 0.125, 0.125, 0.1423], ["Sb", 0.375, 0.375, 0.1423], ["Sb", 0.125, 0.625, 0.1423], ["Sb", 0.375, 0.875, 0.1423], ["Sb", 0.625, 0.125, 0.1423], ["Sb", 0.875, 0.375, 0.1423], ["Sb", 0.625, 0.625, 0.1423], ["Sb", 0.875, 0.875, 0.1423], ["Ga", 0.0055, 0.9941, 0.0959], ["Ga", 0.2438, 0.2518, 0.0964], ["Ga", 0.0004, 0.4973, 0.0919], ["Ga", 0.2534, 0.7452, 0.0937], ["Ga", 0.5036, 0.9993, 0.095], ["Ga", 0.7459, 0.2543, 0.0921], ["Ga", 0.5064, 0.4959, 0.0937], ["Ga", 0.7524, 0.7488, 0.0928], ["Sb", 0.1242, 0.3664, 0.0437], ["Sb", 0.3706, 0.1249, 0.053], ["Sb", 0.1288, 0.8722, 0.0463], ["Sb", 0.3786, 0.6182, 0.0465], ["Sb", 0.6153, 0.37, 0.0402], ["Sb", 0.8773, 0.115, 0.049], ["Sb", 0.6287, 0.8785, 0.0441], ["Sb", 0.8794, 0.6279, 0.0421], ["Ga", 0.0356, 0.1941, 0.0034], ["Ga", 0.2593, 0.0004, 0.0021], ["Ga", 0.9811, 0.7848, 0.9968], ["Ga", 0.2649, 0.4816, 0.9984], ["Ga", 0.4363, 0.2743, 0.9996], ["Ga", 0.7768, 0.9825, 0.9971], ["Ga", 0.5237, 0.7263, 0.0017], ["Ga", 0.7287, 0.5219, 0.998], ["O", 0.9921, 0.8253, 0.5992], ["O", 0.0567, 0.355, 0.8328], ["Hf", 0.8898, 0.8391, 0.9094], ["O", 0.7729, 0.8607, 0.7227], ["Al", 0.8569, 0.3, 0.5394], ["Hf", 0.8449, 0.1383, 0.9094], ["Al", 0.8101, 0.4851, 0.6021], ["O", 0.7806, 0.7882, 0.5832], ["Hf", 0.6545, 0.7039, 0.9214], ["O", 0.9998, 0.9841, 0.5252], ["O", 0.4303, 0.1359, 0.7535], ["Hf", 0.2968, 0.6223, 0.5669], ["O", 0.015, 0.0561, 0.6108], ["Hf", 0.2433, 0.3284, 0.5776], ["O", 0.7172, 0.8507, 0.9009], ["O", 0.0764, 0.8752, 0.6697], ["Al", 0.3522, 0.3967, 0.8242], ["Hf", 0.2363, 0.8663, 0.6991], ["Hf", 0.3322, 0.1347, 0.8716], ["Hf", 0.1366, 0.8536, 0.8817], ["O", 0.0335, 0.4995, 0.5254], ["O", 0.4105, 0.7611, 0.8619], ["O", 0.7297, 0.2293, 0.535], ["O", 0.2237, 0.5167, 0.8162], ["Al", 0.2984, 0.5564, 0.7619], ["Hf", 0.0558, 0.7219, 0.6357], ["Hf", 0.6066, 0.2342, 0.8315], ["O", 0.7749, 0.2567, 0.812], ["O", 0.1899, 0.2369, 0.703], ["O", 0.021, 0.0573, 0.6979], ["O", 0.3192, 0.926, 0.9579], ["Al", 0.8983, 0.402, 0.6909], ["Al", 0.9004, 0.6337, 0.71], ["Hf", 0.5757, 0.1423, 0.9303], ["O", 0.5281, 0.9831, 0.9025], ["O", 0.5966, 0.9595, 0.7448], ["Hf", 0.9978, 0.1934, 0.7316], ["Al", 0.0936, 0.0856, 0.9326], ["O", 0.1961, 0.711, 0.6695], ["O", 0.8226, 0.6842, 0.9159], ["O", 0.6294, 0.2055, 0.6204], ["Hf", 0.2407, 0.9449, 0.7972], ["O", 0.7705, 0.9532, 0.8091], ["O", 0.7898, 0.7133, 0.7968], ["O", 0.6087, 0.1007, 0.4961], ["O", 0.2921, 0.7377, 0.5272], ["O", 0.6033, 0.9223, 0.5488], ["O", 0.1112, 0.2636, 0.6006], ["O", 0.5498, 0.7342, 0.7637], ["O", 0.8483, 0.2922, 0.7207], ["O", 0.5381, 0.4528, 0.6315], ["Hf", 0.501, 0.3496, 0.7474], ["Al", 0.0932, 0.0173, 0.6528], ["O", 0.3738, 0.6493, 0.6219], ["O", 0.5483, 0.5044, 0.7293], ["O", 0.8727, 0.8799, 0.9722], ["O", 0.2637, 0.1038, 0.8175], ["Hf", 0.3236, 0.1403, 0.7085], ["O", 0.7361, 0.0664, 0.9511], ["O", 0.8293, 0.4971, 0.8584], ["O", 0.0057, 0.5373, 0.9136], ["O", 0.3612, 0.4278, 0.7693], ["Hf", 0.9336, 0.8923, 0.7086], ["Hf", 0.1421, 0.3938, 0.6936], ["O", 0.3607, 0.6085, 0.7146], ["Al", 0.4632, 0.9337, 0.5509], ["Hf", 0.0705, 0.4753, 0.7875], ["O", 0.7764, 0.8385, 0.5091], ["O", 0.1972, 0.6956, 0.8969], ["O", 0.4004, 0.8973, 0.5986], ["O", 0.6229, 0.2489, 0.7662], ["O", 0.8393, 0.9722, 0.6629], ["O", 0.7257, 0.5939, 0.6315], ["O", 0.2232, 0.0625, 0.5774], ["O", 0.6918, 0.1353, 0.8778], ["O", 0.7783, 0.5624, 0.7245], ["O", 0.9163, 0.5999, 0.5974], ["O", 0.5682, 0.0717, 0.8192], ["O", 0.2208, 0.2442, 0.528], ["O", 0.7881, 0.409, 0.654], ["Hf", 0.4915, 0.7916, 0.6399], ["O", 0.3587, 0.3826, 0.9768], ["O", 0.6466, 0.2762, 0.9489], ["Hf", 0.6913, 0.8292, 0.7769], ["Hf", 0.9271, 0.0302, 0.8134], ["Hf", 0.4121, 0.8766, 0.9122], ["O", 0.867, 0.1166, 0.7623], ["O", 0.1962, 0.7837, 0.8265], ["Hf", 0.7827, 0.5541, 0.7983], ["Al", 0.0158, 0.6142, 0.5536], ["O", 0.482, 0.1932, 0.8798], ["O", 0.1057, 0.1256, 0.4857], ["Hf", 0.4949, 0.284, 0.6456], ["O", 0.0529, 0.3467, 0.7459], ["Al", 0.7098, 0.3679, 0.9168], ["O", 0.8988, 0.4394, 0.7881], ["Hf", 0.685, 0.9797, 0.6924], ["Hf", 0.9112, 0.8546, 0.546], ["O", 0.4754, 0.0754, 0.5671], ["Hf", 0.2988, 0.6418, 0.8499], ["O", 0.6416, 0.6398, 0.9802], ["Hf", 0.6481, 0.0962, 0.5608], ["O", 0.7688, 0.4826, 0.942], ["Hf", 0.124, 0.2057, 0.8364], ["O", 0.951, 0.2036, 0.5579], ["Al", 0.8203, 0.6973, 0.6196], ["O", 0.9756, 0.1626, 0.9474], ["Hf", 0.6525, 0.5049, 0.6806], ["O", 0.0159, 0.6212, 0.8001], ["O", 0.9708, 0.7392, 0.7347], ["O", 0.2758, 0.2882, 0.8475], ["O", 0.8579, 0.9935, 0.8774], ["Hf", 0.8886, 0.341, 0.8406], ["Al", 0.5607, 0.4933, 0.8522], ["O", 0.9777, 0.7264, 0.5239], ["O", 0.3862, 0.8278, 0.6855], ["O", 0.1323, 0.6462, 0.5872], ["Al", 0.4967, 0.0234, 0.7757], ["Hf", 0.669, 0.9697, 0.8593], ["O", 0.7039, 0.4908, 0.5644], ["Al", 0.9675, 0.2742, 0.6115], ["O", 0.0896, 0.9623, 0.8296], ["O", 0.9791, 0.5207, 0.6951], ["O", 0.1508, 0.1002, 0.9822], ["O", 0.5083, 0.7724, 0.9452], ["Al", 0.7566, 0.2106, 0.7519], ["O", 0.5952, 0.9105, 0.6508], ["Hf", 0.0895, 0.1201, 0.5502], ["Hf", 0.0402, 0.7775, 0.7936], ["Al", 0.869, 0.5495, 0.9079], ["O", 0.4312, 0.1204, 0.6613], ["O", 0.9871, 0.7992, 0.8592], ["O", 0.959, 0.1708, 0.8552], ["Hf", 0.3549, 0.0607, 0.6099], ["Hf", 0.5759, 0.5603, 0.5861], ["O", 0.5738, 0.7266, 0.5873], ["O", 0.63, 0.6885, 0.5061], ["O", 0.5898, 0.8473, 0.8276], ["O", 0.87, 0.3538, 0.4906], ["Al", 0.2943, 0.604, 0.6659], ["O", 0.9599, 0.9174, 0.7695], ["O", 0.186, 0.5762, 0.9695], ["O", 0.7842, 0.0273, 0.5796], ["O", 0.6221, 0.3347, 0.6888], ["O", 0.8966, 0.7237, 0.665], ["O", 0.2375, 0.0161, 0.6599], ["O", 0.0043, 0.3286, 0.6645], ["O", 0.4081, 0.3014, 0.699], ["O", 0.7105, 0.1407, 0.7007], ["O", 0.1729, 0.5152, 0.7383], ["O", 0.4125, 0.5069, 0.8542], ["O", 0.4454, 0.1575, 0.9627], ["Al", 0.4983, 0.6437, 0.7259], ["O", 0.3713, 0.2581, 0.6045], ["O", 0.1751, 0.1491, 0.8947], ["O", 0.0612, 0.1411, 0.7845], ["Al", 0.4637, 0.7818, 0.8077], ["O", 0.3631, 0.6686, 0.792], ["O", 0.8897, 0.3774, 0.5846], ["Al", 0.6676, 0.7937, 0.5482], ["O", 0.8541, 0.1969, 0.6358], ["O", 0.2612, 0.4726, 0.5558], ["O", 0.1679, 0.8286, 0.7541], ["O", 0.4046, 0.9126, 0.7926], ["Al", 0.8712, 0.0589, 0.6204], ["O", 0.2888, 0.9537, 0.8745], ["O", 0.2358, 0.476, 0.6541], ["O", 0.4619, 0.5603, 0.5416], ["O", 0.4126, 0.918, 0.5], ["O", 0.6252, 0.3746, 0.873], ["Al", 0.7308, 0.2467, 0.6613], ["O", 0.5613, 0.6648, 0.677], ["O", 0.0518, 0.9569, 0.9175], ["O", 0.4813, 0.3284, 0.8129], ["O", 0.604, 0.6045, 0.8819], ["O", 0.8309, 0.302, 0.8988], ["O", 0.2599, 0.0035, 0.738], ["Al", 0.1024, 0.6263, 0.9322], ["O", 0.6353, 0.5073, 0.8057], ["O", 0.0276, 0.7524, 0.9426]]}, "definitions": "The barrier for holes is the channel's valence edge less the insulator's, and that for electrons is the insulator's conduction edge less the channel's. By our own rule, the glass's valence edge passes over one filled level for every 20 anions, which in oxides usually puts it 0.2 to 0.7 eV under the highest, and with nitrogen can put it further. Its conduction edge passes over up to as many empty levels that are spread over fewer than ten atoms.", "run_times": ["r²SCAN and HSE06 on the channel's crystal in our DFT code (8 atoms): 64 s on 16 vCPUs (AMD EPYC).", "melt, quench and vibrations of the glass with PET-MAD, 6 runs (112 atoms): 1,629 to 2,533 s each on 4 vCPUs (AMD EPYC).", "r²SCAN relaxation of the glass in our DFT code, 6 runs (112 atoms): 223 to 724 s each on 16 vCPUs (AMD EPYC, Intel Xeon).", "levels of the glass in our DFT code, once with HSE06 and twice with dielectric-dependent PBE0, 6 runs (112 atoms): 414 to 774 s each on 16 vCPUs (AMD EPYC, Intel Xeon).", "melt and quench of the insulator on the channel with PET-MAD, 10 runs (268 atoms): 626 to 1,908 s each on 16 vCPUs (AMD EPYC, Intel Xeon).", "r²SCAN relaxation of the stack in our DFT code, 10 runs (268 atoms): 408 to 962 s each on 16 vCPUs (AMD EPYC, Intel Xeon)."]}